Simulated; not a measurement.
{"formula": "ScHf2Sn2", "space_group": "P4/mbm", "property": "plasma frequency and Fermi velocity", "method": {"name": "r²SCAN", "program": "The DFT code and BoltzTraP2 26.3.1", "known_error": "In our tests on 28 metals, its plasma frequencies missed the measured ones by 13% in the median and were mostly too high, most of all in the magnets Fe and FeSn, at 1.7 and 2.6 times the measured."}, "notes": ["BoltzTraP2 interpolated the bands from 240 irreducible k-points. The sums over the Fermi surface are at 300 K, without spin–orbit coupling. The plasma frequency is Drude's, unscreened. All electrons are taken to have one mean free path λ, which isn't calculated. Correlations that make electrons heavier are left out.", "These are the figures of the magnetic order that is given, and can change much with that order."], "caution": "The crystal's structure or ground state is in some doubt; see the notes after the results.", "values": {"plasma_frequency_eV": 2.6, "rms_fermi_velocity_1e5_m_per_s": 2.87, "resistivity_times_mean_free_path_1e-16_ohm_m2": 22.3, "lowest_plasma_frequency_eV": 2.35, "highest_plasma_frequency_eV": 3.04, "resistivity_times_mean_free_path_along_best_axis_1e-16_ohm_m2": 16.2, "resistivity_times_mean_free_path_along_worst_axis_1e-16_ohm_m2": 27.4, "spin_polarisation_of_current_percent": 26}, "structure": {"cell": {"a": 7.599, "c": 3.904}, "sites": [["Sc", "2a", 0, 0, 0], ["Hf", "4h", 0.1612, 0.6612, 0.5], ["Sn", "4g", 0.3606, 0.8606, 0]], "relaxed_in": "r²SCAN", "starting_structure": "a calculated one from the Alexandria database"}, "ground_state": {"method": "r²SCAN", "program": "dft", "energy_above_hull_meV_per_atom": 135, "magnetic_order": "ferromagnetic", "kind_of_order_is_decided_in_this_method": false}, "notes_on_the_results": {"notes": ["The plasma frequency is 2.35 eV in the ab plane and 3.04 along c, with a root mean square of 2.60.", "The resistivity times λ is 27.4 × 10⁻¹⁶ Ω m² in the ab plane and 16.2 along c, with a harmonic mean of 22.3.", "The mean plasma frequency is 2.06 eV for the majority spin and 1.58 eV for the minority spin, which add in squares. In these sums the two spins have 0.33 and 0.38 states per eV and atom, with root-mean-square velocities of 3.35 and 2.39 × 10⁵ m/s. With one relaxation time, the current's spin polarisation is 26%, in favour of the majority spin.", "The remaining notes are on the crystal's structure and ground state.", "The magnetic order is undecided, since the lowest states are too close to rank with confidence. DFT often gives a metal weak moments that the real one lacks, so this one's may not be real."]}, "run_times": {"this_property": ["r²SCAN single point with band energies, 5 runs (10 atoms, 400 k-points, spin-polarised): from 28 s (bands at 48 k-points) to 49 s (bands at 320 k-points) on 16 vCPUs (Intel Xeon), summing to 3.1 min.", "BoltzTraP2, band interpolation and Boltzmann transport, 3 runs (10 atoms): from 4 s (14 bands, 48 irreducible k-points) to 5 s (14 bands, 240 irreducible k-points) on 4 vCPUs (Intel Xeon), summing to 14 s.", "Together these used 50 vCPU-minutes."]}}